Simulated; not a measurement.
{"formula": "Y3Au2In2", "space_group": "Cmmm", "property": "relaxed structure and formation energy", "method": {"name": "r²SCAN", "program": "our DFT code", "known_error": "On alloys and other crystals with few anions or none in our tests, it missed measured formation enthalpies by 0.05 eV per atom and volumes by 1.5% on average. Its competing phases and elements may have used any of our builds. Put on one zero, their energies agreed within 0.13 meV per atom in nine of ten, but about one magnetic run in fifty ended in another state."}, "notes": ["A learned potential took the relaxation's first steps, and DFT finished it. No distortion of lower symmetry was looked for, except any that an order of spins or orbitals brings, so the crystal may be unstable against one.", "The values with spin–orbit coupling rest on a further run, with no atom moved and the spins started along c. All the others leave it out. In our tests on six compounds, our DFT code and VASP differed by 0.01 eV per atom on average in the coupling's effect on the formation energy.", "The hull is built from a list of measured and predicted phases of these elements, in the same method. Most of those were relaxed by a learned potential and then loosely by DFT, which in a few left the potential's cell as it was.", "In our tests the cohesive energies of 22 transition metals missed by 0.4 eV per atom on average, and a compound carries its elements' errors in proportion.", "The states at the Fermi level are averaged over about 0.1 eV.", "A label such as Y1 counts that element's sites, in the structure's order.", "The formation energy is relative to hcp Y (ferromagnetic in r²SCAN, unlike the real metal; the moments lower that metal by about 40 meV per Y atom), fcc Au and tetragonal In.", "Our list of phases has no other structure of this formula, so none was compared.", "r²SCAN can give a metal moments that are too large, or that the real one lacks, and can choose the wrong order."], "structure": {"cell": {"a": 4.415, "b": 21.985, "c": 3.516}, "sites": [["Y", "2a", 0, 0, 0], ["Y", "4i", 0, 0.165, 0], ["Au", "4j", 0, 0.2885, 0.5], ["In", "4j", 0, 0.42, 0.5]], "relaxed_in": "r²SCAN", "before_relaxation": {"source": "a calculated one from the Alexandria database", "space_group": "Cmmm", "cell": {"a": 4.458, "b": 21.897, "c": 3.55}, "sites": [["Y", "2a", 0, 0, 0], ["Y", "4i", 0, 0.165, 0], ["Au", "4j", 0, 0.2889, 0.5], ["In", "4j", 0, 0.4221, 0.5]]}}, "values": {"formation_energy_eV_per_atom": -0.777, "energy_above_hull_meV_per_atom": 61, "cohesive_energy_eV_per_atom": 4.21, "band_gap_eV": 0.0, "states_at_fermi_level_per_eV_per_atom": 0.56, "unenhanced_sommerfeld_coefficient_mJ_per_K2_per_mol_of_atoms": 1.32, "density_g_per_cm3": 8.66, "volume_Å3_per_atom": 24.37, "magnetic_order": "antiferromagnetic", "kind_of_order_is_decided_in_this_method": true, "net_moment_μB_per_formula_unit": 0.0, "formation_energy_with_spin_orbit_eV_per_atom": -0.799, "band_gap_with_spin_orbit_eV": 0.0, "states_at_fermi_level_with_spin_orbit_per_eV_per_atom": 0.56, "dimensions_of_bonding": 3, "is_polar": false, "nearest_neighbours_Å": {"Au–Au": 2.78, "Au–In": 2.89, "Y–Au": 3.0, "Y–In": 3.32}, "neighbours": {"Y1": "8 In at 3.32 Å and 4 Y (2 at 3.52 and 2 at 3.63 Å) [cuboctahedron]", "Y2": "6 Au (4 at 3.00 and 2 at 3.23 Å), 4 In at 3.39 Å and 3 Y (2 at 3.52 and 1 at 3.63 Å)", "Au": "4 Au (2 at 2.78 and 2 at 3.52 Å), 1 In at 2.89 Å and 6 Y (4 at 3.00 and 2 at 3.23 Å)", "In": "1 Au at 2.89 Å, 8 Y (4 at 3.32 and 4 at 3.39 Å) and 3 In at 3.52 Å [cuboctahedron]"}, "lowest_mixture_of_other_formulas": [{"formula": "Y5Au2In4", "space_group": "Pbam", "share_of_atoms": 0.524, "formation_energy_eV_per_atom": -0.771, "structure_is_by_analogy": true}, {"formula": "Y2Au2In", "space_group": "P4/mbm", "share_of_atoms": 0.476, "formation_energy_eV_per_atom": -0.911, "structure_is_from": "the Materials Project"}], "energy_above_that_mixture_meV_per_atom": 61}, "run_times": {"relaxation_and_ground_state": ["The learned potential PET-MAD, first guess at the structure, which DFT may not use (7 atoms): 15 s on 4 vCPUs (AMD EPYC).", "Our DFT code, r²SCAN single point, 9 runs: from 8 s (7 atoms, 192 k-points, light settings) to 54 s (14 atoms, 96 k-points, spin-polarised, light settings) on 4 vCPUs (AMD EPYC), summing to 3.6 min.", "Our DFT code, r²SCAN single point, 6 runs (spin-polarised): from 10 s (14 atoms, 100 k-points, light settings) to 2.5 min (28 atoms, 96 k-points, light settings) on 16 vCPUs (AMD EPYC), summing to 3.9 min.", "Our DFT code, r²SCAN relaxation, 3 runs (spin-polarised): from 19 s (7 atoms, 297 k-points, 6 steps) to 38 s (14 atoms, 280 k-points, 5 steps) on 16 vCPUs (AMD EPYC), summing to 84 s.", "Our DFT code, r²SCAN single point with band energies (14 atoms, 280 k-points, bands at 210 k-points, spin-polarised): 49 s on 16 vCPUs (AMD EPYC).", "Our DFT code, r²SCAN single point with density of states (14 atoms, 70 k-points, 560-point k-mesh for the density of states, spin-polarised): 38 s on 16 vCPUs (AMD EPYC).", "Our DFT code, r²SCAN+SOC single point with density of states (14 atoms, 70 k-points, 560-point k-mesh for the density of states): 98 s on 16 vCPUs (AMD EPYC).", "Together these used 2.5 vCPU-hours."]}}